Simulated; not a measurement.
{"formula": "C18H12B2O4", "space_group": "P2_12_12", "property": "Bader charges", "method": {"name": "r²SCAN+rVV10, with Bader's analysis of the density", "program": "our DFT code", "known_error": "In our tests on over 100 crystals, our DFT code's and VASP's mean charges of an element differed by 0.01 e in the median, and by about 0.3 e at most, in perchlorates, where our DFT code's match a calculation with all the electrons."}, "notes": ["Sites are numbered by element in the order of the structure's list, and are given only where an element's atoms differ by 0.05 e or more.", "A Bader charge is not an oxidation state: in a salt it's usually smaller, and in an alloy it also counts how the atoms share the space.", "Our own script averages the atoms' charges, and gives any maximum of the density on a bond between two like atoms of a non-metal or metalloid to those atoms.", "The remaining notes are on the crystal's structure and ground state.", "In a crystal of molecules, the gap in r²SCAN+rVV10 was typically 35 to 45% narrower than by G₀W₀ in our tests."], "structure": {"cell": {"a": 4.698, "b": 21.446, "c": 6.894}, "sites": [["C", "2a", 0, 0, 0.0509], ["C", "2a", 0, 0, 0.6486], ["C", "4c", 0.0798, 0.7876, 0.2723], ["C", "4c", -0.0022, 0.1861, 0.4492], ["C", "4c", 0.0502, 0.1945, 0.0988], ["C", "4c", 0.1599, 0.6239, 0.71], ["C", "4c", 0.1822, 0.9607, 0.749], ["C", "4c", 0.1875, 0.9604, 0.9523], ["C", "4c", 0.2383, 0.65, 0.887], ["C", "4c", 0.2123, 0.1412, 0.462], ["H", "2a", 0, 0, 0.2082], ["H", "2a", 0, 0, 0.4916], ["H", "4c", 0.1143, 0.7994, 0.5792], ["H", "4c", -0.0144, 0.2141, 0.961], ["H", "4c", 0.246, 0.7528, 0.2696], ["H", "4c", 0.2271, 0.621, 0.4002], ["H", "4c", 0.1771, 0.4301, 0.3316], ["B", "4c", 0.0999, 0.4186, 0.9395], ["O", "4c", 0.0775, 0.6242, 0.0322], ["O", "4c", 0.0511, 0.4193, 0.7404]], "relaxed_in": "r²SCAN+rVV10", "starting_structure": "a measured one from the Crystallography Open Database"}, "values": {"mean_charges_e": {"C": 0.01, "H": 0.06, "B": 2.25, "O": -1.37}, "charges_of_unlike_sites_e": {"C1": -0.06, "C2": -0.03, "C3": -0.03, "C4": -0.02, "C5": -0.01, "C6": 0.48, "C7": -0.04, "C8": -0.71, "C9": 0.48, "C10": 0.01}, "mean_basin_volumes_Å3": {"C": 10.8, "H": 6.7, "B": 2.2, "O": 16.3}}, "ground_state": {"method": "r²SCAN+rVV10", "program": "our DFT code", "energy_above_hull_meV_per_atom": 252, "magnetic_order": "none"}, "notes_on_the_results": {"notes": ["The remaining notes are on the crystal's structure and ground state.", "Its volume ends 7% smaller than in the measured structure from which it began. The calculation leaves out thermal and zero-point expansion."]}, "run_times": {"this_property": ["Our DFT code, r²SCAN+rVV10 single point with Bader charges (72 atoms, 60 k-points): 87 s on 16 vCPUs (Intel Xeon)."]}}